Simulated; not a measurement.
{"formula": "SrGeTe3", "space_group": "P2_1/c", "property": "Bader charges", "method": {"name": "r²SCAN+rVV10, with Bader's analysis of the density", "program": "our DFT code", "known_error": "In our tests on over 100 crystals, our DFT code's and VASP's mean charges of an element differed by 0.01 e in the median, and by about 0.3 e at most, in perchlorates, where our DFT code's match a calculation with all the electrons."}, "notes": ["Sites are numbered by element in the order of the structure's list, and are given only where an element's atoms differ by 0.05 e or more.", "A Bader charge is not an oxidation state: in a salt it's usually smaller, and in an alloy it also counts how the atoms share the space.", "Our own script averages the atoms' charges, and gives any maximum of the density on a bond between two like atoms of a non-metal or metalloid to those atoms.", "The values leave out spin–orbit coupling.", "The remaining notes are on the crystal's structure and ground state.", "Without spin–orbit coupling, a narrow gap in r²SCAN+rVV10 of a compound of Sb, Te, Hg or Tl can be too wide as well as too narrow."], "values": {"mean_charges_e": {"Sr": 1.48, "Ge": 0.43, "Te": -0.64}, "charges_of_unlike_sites_e": {"Te1": -0.77, "Te2": -0.66, "Te3": -0.48}, "mean_basin_volumes_Å3": {"Sr": 21.2, "Ge": 20.6, "Te": 46.0}}, "structure": {"cell": {"a": 8.554, "b": 11.504, "c": 8.002, "beta": 114.02}, "sites": [["Sr", "4e", 0.137, 0.0465, 0.3196], ["Ge", "4e", 0.2886, 0.6958, 0.1892], ["Te", "4e", -0.0009, 0.6973, 0.5707], ["Te", "4e", 0.2689, 0.0153, 0.7731], ["Te", "4e", 0.4594, 0.6717, 0.9785]], "relaxed_in": "r²SCAN+rVV10", "starting_structure": "a calculated one from the Open Quantum Materials Database"}, "ground_state": {"method": "r²SCAN+rVV10", "program": "our DFT code", "energy_above_hull_meV_per_atom": 88, "magnetic_order": "none"}, "run_times": {"this_property": ["Our DFT code, r²SCAN+rVV10 single point with Bader charges (20 atoms, 60 k-points): 19 s on 16 vCPUs (AMD EPYC)."]}}